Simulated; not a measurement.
{"formula": "Y4Te2SeS4", "space_group": "C2/m", "property": "large polarons", "method": {"name": "r²SCAN+rVV10, by Fröhlich's model and Feynman's solution of it, from the band masses, the Born charges and the vibrations at Γ, with the response to a field in r²SCAN", "program": "dft", "known_error": "In our tests on six simple semiconductors and halides, the electrons' coupling lay within 20% of the value that follows from measurements in five (listed by Devreese, arXiv:cond-mat/0004497) and was half of it in CuCl (whose measured phonon we took from memory), and holes, edges of d or f bands and compounds of Pb, Bi or Po weren't tested."}, "notes": ["Spin–orbit coupling is left out. Where an edge is made of the levels of Te or Se, other than s levels, it can change that carrier's mass severalfold, and the other values change with the mass.", "Masses are in electron masses, at the polar phonons' energy from each band edge, and α is the Fröhlich coupling. The model leaves out short-range forces, which can trap a carrier whatever its α.", "Here k is in the reciprocal vectors of the cell that is given.", "The remaining notes are on the crystal's structure and ground state.", "The gap in r²SCAN+rVV10 is typically 20 to 30% too narrow, by our tests."], "structure": {"cell": {"a": 6.665, "b": 13.548, "c": 6.665, "beta": 104.45}, "sites": [["Y", "8j", 0.2492, 0.3429, 0.7493], ["Te", "4i", 0.3673, 0, 0.6321], ["Se", "2a", 0, 0, 0], ["S", "4g", 0, 0.2868, 0], ["S", "4h", 0, 0.2128, 0.5]], "relaxed_in": "r²SCAN+rVV10", "starting_structure": "a calculated one, made by putting other elements into a structure from the Materials Project or the Crystallography Open Database and relaxing it with the learned potential PET-OMat"}, "values": {"electron_frohlich_coupling": 1.55, "electron_polaron_binding_meV": 44, "electron_polaron_mass_m_e": 0.78, "hole_frohlich_coupling": 1.59, "hole_polaron_binding_meV": 43, "hole_polaron_mass_m_e": 0.91, "mean_longitudinal_polar_phonon_meV": 27}, "ground_state": {"method": "r²SCAN+rVV10", "program": "dft", "energy_above_hull_meV_per_atom": 11, "magnetic_order": "none"}, "notes_on_the_results": {"notes": ["ε∞ is 6.97 and ε₀ is 15.6, and 1/ε∞ − 1/ε₀, as a mean over directions, is 0.0789. The longitudinal polar modes that screen most lie between 7 and 40 meV. One mean stands for them only roughly.", "Electrons, at the zone-boundary point k = (0, 0, 0.5): the conductivity mass is 0.50, and α uses ⟨√m⟩² = 0.73. Summed over the polar modes, α is 1.55, and with a mean phonon of 28 meV the length √(ħ/2mω) is 13.6 Å. The polaron is bound by 44.4 meV, and its mass is 0.78. With the band's anisotropy, the coupling is taken to add to the polaron's mass as α = 2.29 would in a round band. By direction and band, the masses run from about 0.20 to 2.4 or more, so one mass stands for them only roughly. Another valley at a point near k = (0.27, 0.99, −0.24), 0.06 eV further from the gap, is left out.", "Holes, at a point near k = (0.41, 0, −0.43): the conductivity mass is 0.66, and α uses ⟨√m⟩² = 0.72. Summed over the polar modes, α is 1.59, and with a mean phonon of 27 meV the length √(ħ/2mω) is 14.1 Å. The polaron is bound by 43.5 meV, and its mass is 0.91. By direction and band, the masses run from about 0.37 to 1.3 or more, so one mass stands for them only roughly. Another valley at the zone-boundary point k = (0, 1, 0.5), 0.09 eV further from the gap, is left out."]}, "run_times": {"this_property": ["r²SCAN+rVV10 finite-difference Γ-point phonons with their ground state (11 atoms, 60 k-points): 63 s on 16 vCPUs (AMD EPYC).", "r²SCAN DFPT permittivity and Born charges with their ground state (11 atoms, 60 k-points, 6×6×6 k-mesh for the density and further k-points of its own for the field's response): 73 s on 16 vCPUs (AMD EPYC).", "r²SCAN+rVV10 single point with band energies, 5 runs (11 atoms, 36 k-points): from 8 s (bands at 49 k-points) to 13 s (bands at 105 k-points) on 16 vCPUs (AMD EPYC), summing to 50 s.", "r²SCAN+rVV10 single point with band energies, 2 runs (11 atoms, 36 k-points): 12 s (bands at 15 k-points) and 15 s (bands at 30 k-points) on 4 vCPUs (AMD EPYC).", "Together these used 51 vCPU-minutes."]}}